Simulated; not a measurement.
{"formula": "Pd2CuAu3In3", "space_group": "P-62m", "property": "Mössbauer parameters", "of": {"nucleus": "197Au"}, "method": {"name": "r²SCAN", "program": "dft", "known_error": "Those of linear gold(I) were 11 to 38% too small, and those of square-planar gold(III) up to 1.9 mm/s off, most of all where the measured one is near zero."}, "notes": ["Spin–orbit coupling is left out, which can move the gradients at and beside Au and In. In our tests it moved some heavy elements' by next to nothing, and Bi's in Bi₂Se₃ by over half."], "values": {"sites": {"Au": {"isomer_shift_mm_per_s": null, "quadrupole_splitting_mm_per_s": 0.4, "Vzz_1e21_V_per_m2": 3.77, "asymmetry": 0.03, "Vzz_axis": "along c"}}}, "structure": {"cell": {"a": 7.708, "c": 3.048}, "sites": [["Pd", "2c", "1/3", "2/3", 0], ["Cu", "1b", 0, 0, 0.5], ["Au", "3f", 0.2774, 0, 0], ["In", "3g", 0.6218, 0, 0.5]], "relaxed_in": "r²SCAN", "starting_structure": "a calculated one from the Alexandria database"}, "ground_state": {"method": "r²SCAN", "program": "dft", "energy_above_hull_meV_per_atom": 77, "magnetic_order": "none"}, "notes_on_the_results": {"notes": ["The parameters are for atoms at rest. Velocities are for the γ ray of 77.3 keV. The splitting has the sign of eQVzz, for the ground level's tabulated quadrupole moment Q of +547 mb (Stone, IAEA, INDC(NDS)-0833, 2021).", "At Au the isomer shift comes out as +1.69 mm/s.", "At Au, a coarser mesh of k-points changes the quadrupole splitting by 0.04 mm/s.", "By Löwdin's projections in the DFT code, Au's d orbitals hold 9.71 electrons, and dxy + dx²−y² − (dxz + dyz)/2 − dz² is −0.01, with z along the axis of Vzz. These counts move charge from anions to cations, so they compare only between sites with like neighbours, and to about 0.03 electron. A positive imbalance makes Vzz more positive, but uneven p orbitals, which aren't counted, often outweigh it.", "The isomer shift is against a source in Pt, from the density at the nucleus by a straight line that is fitted to the measured shifts of 12 sites. It misses those by nearly a fifth of their range, so the shift isn't given as a value."]}, "run_times": {"this_property": ["r²SCAN single point with electric field gradients (9 atoms, 3,267 k-points): 2.0 min on 4 vCPUs (Intel Xeon).", "r²SCAN single point with electric field gradients on a coarser k-mesh as a check (9 atoms, 1,701 k-points): 73 s on 4 vCPUs (Intel Xeon).", "r²SCAN single point (9 atoms, 735 k-points): 39 s on 4 vCPUs (AMD EPYC).", "Together these used 16 vCPU-minutes."]}}